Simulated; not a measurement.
{"formula": "LaS2Br2", "space_group": "C2/m", "property": "effective masses", "method": {"name": "r²SCAN+rVV10 without spin–orbit coupling or phonons, as the bare bands' conductivity masses, averaged over each edge's carriers at 300 K", "program": "The DFT code and BoltzTraP2 26.3.1"}, "notes": ["The layers lie in the ab plane.", "A carrier's mass is the harmonic mean over directions.", "The distance to the next band is the least at one k-point, among the states within 0.1 eV of the edge.", "A density-of-states mass gives the effective density of states at 300 K, and can lie under the conductivity mass where a band isn't parabolic.", "Values are capped at 50 mₑ. A heavier mass is only rough, and the interpolation's noise can make it far too light.", "Coordinates of k are in the reciprocal axes of the conventional cell.", "The remaining notes are on the crystal's structure and ground state.", "The gap in r²SCAN+rVV10 is typically 20 to 30% too narrow, by our tests."], "caution": "Some of these results are doubtful; see the notes after them.", "values": {"electron_mass_mₑ": 9.1, "electron_masses_by_direction_mₑ": {"along [101]": 3.4, "at 5° from [10−1]": 32, "along b": "over 50"}, "electron_mass_within_layers_mₑ": 15, "electron_density_of_states_mass_mₑ": 12, "effective_density_of_conduction_states_at_300_K_per_cm3": 1e+21, "conduction_bottom_at": "near k = (0.21, 1, 0.27)", "distance_to_the_next_conduction_band_eV": 1.64, "hole_mass_mₑ": 22, "hole_masses_by_direction_mₑ": {"at 4° from [10−1]": 15, "along b": 24, "at 8° from [101]": 35}, "hole_mass_within_layers_mₑ": 20, "hole_density_of_states_mass_mₑ": 17, "effective_density_of_valence_states_at_300_K_per_cm3": 1.7e+21, "valence_top_at": "near k = (0.06, 1, −0.36)", "distance_to_the_next_valence_band_eV": 0.34}, "structure": {"cell": {"a": 7.506, "b": 14.648, "c": 6.952, "beta": 111.77}, "sites": [["La", "4g", 0, 0.1654, 0], ["S", "4i", 0.0852, 0, 0.2683], ["S", "4i", 0.2494, 0, 0.1008], ["Br", "8j", 0.2356, 0.1985, 0.7391]], "relaxed_in": "r²SCAN+rVV10", "starting_structure": "a calculated one, made by putting other elements into a structure from the Materials Project or the Crystallography Open Database and relaxing it with the learned potential PET-OMat"}, "ground_state": {"method": "r²SCAN+rVV10", "program": "dft", "energy_above_hull_meV_per_atom": 122, "magnetic_order": "none"}, "notes_on_the_results": {"notes": ["Electrons, whose edge lies at a point near k = (0.21, 1, 0.27): 3.36 mₑ along [101], 32.5 at 5° from [10−1] and 470 along b, with a harmonic mean of 9.08. Within the layers the mass runs from 7.70 mₑ along a to 470 along b, with a harmonic mean of 15.2, or 13.3 with the heavier counted as 50. Their density-of-states mass, with all bands and valleys, is 11.8 mₑ. At the edge's own wavevector, the next band lies 1.96 eV higher. Among the states within 0.1 eV of the edge, that vertical distance falls to about 1.64 eV.", "The remaining notes are on the crystal's structure and ground state.", "The crystal's relaxation moved far from the starting structure.", "Another structure of this formula, one from Alexandria in space group P-1, lies 16 meV per atom below the crystal."], "on_the_method": {"known_error": "We have no test on bands as narrow as its electrons' and holes', whose masses depend strongly on the functional, and whose real carriers often hop as small polarons."}}, "run_times": {"this_property": ["r²SCAN+rVV10 single point with band energies, 4 runs (10 atoms, 36 k-points): from 7 s (bands at 46 k-points) to 20 s (bands at 320 k-points) on 16 vCPUs, summing to 45 s.", "r²SCAN+rVV10 single point with band energies (10 atoms, 36 k-points, bands at 2 k-points): 4 s on 4 vCPUs (AMD EPYC).", "BoltzTraP2, band interpolation and Boltzmann transport (10 atoms, 3 bands, 293 irreducible k-points): 4 s on 4 vCPUs (Intel Xeon).", "Together these used 13 vCPU-minutes."]}}